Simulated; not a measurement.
{"formula": "In3SbTe2", "space_group": "P-3m1", "property": "optical response and colour of a metal", "method": {"name": "r²SCAN+rVV10", "program": "dft", "known_error": "In our tests on 21 metals, its reflectance near 633 nm missed the measured one by 4 percentage points in the median, but by 19 to 28 in copper, TiN and AuAl₂, and in an earlier test by 38 in VN."}, "notes": ["The spectrum is that of independent particles, without local fields or spin–orbit coupling. The free electrons' damping isn't calculated, but taken as 0.1 eV. The transitions between bands are smeared by 0.1 eV, and their lifetimes, which would smooth peaks and dips, are left out.", "A reflectance is a flat surface's at normal incidence, and the colour is that of its mirror reflection in daylight. They and ε are means over polarisations. The film is free-standing and has that mean ε, and the sunlight is AM1.5G. The sphere is far smaller than the wavelength, and a value for a range is a mean over photon energy. The dip is the lowest clear local minimum from 390 to 750 nm, and its place is only rough.", "The lowest plasmon is taken as the first energy at which ε₁ rises through zero with an ε₂ under 2, or under 5 if that zero is sharp. The strongest peak of energy loss can lie far higher. Over 8 eV ε₁ often grazes zero, so the plasmon can be many eV wide, and another zero could have counted. Its energy hasn't been tested against measurement."], "caution": "The crystal's structure or ground state is in some doubt; see the notes after the results.", "structure": {"cell": {"a": 4.343, "c": 10.575}, "sites": [["In", "1a", 0, 0, 0], ["In", "2d", "1/3", "2/3", 0.3453], ["Sb", "1b", 0, 0, 0.5], ["Te", "2d", "1/3", "2/3", 0.8313]], "relaxed_in": "r²SCAN+rVV10", "starting_structure": "a calculated one from the Alexandria database"}, "values": {"unscreened_plasma_energy_of_free_electrons_eV": 5.75, "polarisation_of_plasmon_and_onset": "none, as they are those of the mean ε", "lowest_plasmon_eV": 14.18, "interband_onset_eV": null, "reflectance_percent": {"450 nm": 60, "550 nm": 58, "633 nm": 50, "650 nm": 49}, "permittivity_at_633_nm": {"ε1": 13, "ε2": 22}, "dip_in_reflectance": {"wavelength_nm": 410, "reflectance_percent": 55}, "interband_ε2": {"0.5 eV": 47, "0.75 eV": 13, "1 eV": 7.2, "1.25 eV": 6.8, "1.5 eV": 8.6, "2 eV": 23, "3 eV": 16, "5 eV": 6.3}, "colour_CIELAB": {"L*": 80, "a*": -6, "b*": -3, "C*": 6}, "sunlight_absorbed_by_an_opaque_piece_percent": 40, "daylight_through_a_10_nm_film_percent": 15, "width_of_hyperbolic_range_eV": 0.0, "absorption_of_a_small_sphere_in_water_um2_per_um3": {"400 to 700 nm": 12, "700 to 1350 nm": 8.9}, "mean_interband_ε2_from_800_to_2500_nm": 13}, "ground_state": {"method": "r²SCAN+rVV10", "program": "dft", "energy_above_hull_meV_per_atom": 53, "magnetic_order": "none"}, "notes_on_the_results": {"notes": ["The free electrons' plasma energy is 5.75 eV (5.7 across c and 5.9 along c). The mean ε₁ first rises through zero at 1.42 eV, but with an ε₂ of 9.2 that is too damped to count as a plasmon. The lowest zero that is sharp, or has little loss, is the plasmon at 14.18 eV.", "Up to 8 eV, the mean ε₂ of the transitions between bands has local peaks of 30 at 2.3 eV and 5.1 at 6.5 eV. It is already over 1 at 0.3 eV, the lowest energy that is looked at, so no onset is given. A clear window, in which it stays under 1 just above the plasmon, is looked for only where the plasmon lies under 5 eV.", "Between 0.5 and 5 eV, a small sphere of it in water absorbs with its most prominent peak at 1.34 eV, where its cross-section for each volume is 17 μm² per μm³ and ε is −3.2 + 5.9i for the polarisation that absorbs most. By 5 eV that cross-section has risen further, to 85. The sphere's plasmon needs ε₁ near −3.5 and a small ε₂.", "The remaining notes are on the crystal's structure and ground state.", "Another structure of this formula, one from the Materials Project in space group Immm, lies 9 meV per atom below the crystal."]}, "run_times": {"this_property": ["r²SCAN+rVV10 single point with independent-particle optics (6 atoms, 400 k-points, 48 empty bands): 23 min on 4 vCPUs (AMD EPYC)."]}}